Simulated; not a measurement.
{"formula": "Ag2BiInS4", "space_group": "Pmn2_1", "property": "electric field gradients and quadrupole couplings", "method": {"name": "r²SCAN+rVV10", "program": "dft", "known_error": "In our tests on 74 crystals, 83 quadrupole couplings of various elements lay typically 10% from the measured ones, and within 25% four times in five, though small ones can be far off."}, "notes": ["The gradients are for atoms at rest. Vzz is the tensor's principal value of largest size. A coupling is the size of eQVzz/h, for the isotope's tabulated quadrupole moment Q (Stone, IAEA, INDC(NDS)-0833, 2021, and for Bi arXiv:2503.19488). A site's number counts its element's sites in the structure's order. The gradients are calculated with harder PAW data than usual, which can change the gradients at elements other than Bi by about a tenth.", "Spin–orbit coupling is left out, which can move the gradients at and beside Bi and In. In our tests it moved some heavy elements' by next to nothing, and Bi's in Bi₂Se₃ by over half.", "The remaining notes are on the crystal's structure and ground state.", "r²SCAN+rVV10 puts Cu's and Ag's filled d levels too high, so such a compound's gap is typically 0.6 to 1.1 eV too narrow, and can close.", "With spin–orbit coupling a gap in r²SCAN+rVV10 is usually too narrow, so it needn't be nearer the real one than the gap without."], "caution": "Some of these results are doubtful; see the notes after them.", "values": {"sites": {"Ag": {"Vzz_1e21_V_per_m2": -4.06, "asymmetry": 0.8}, "Bi": {"Vzz_1e21_V_per_m2": -12.3, "asymmetry": 0.04, "Vzz_axis": "at 41° to its shortest bond (to S)", "isotope": "209Bi", "quadrupole_coupling_size_MHz": 125, "highest_NQR_line_MHz": 20.9}, "In": {"Vzz_1e21_V_per_m2": -6.2, "asymmetry": 0.62, "isotope": "115In", "quadrupole_coupling_size_MHz": 116, "highest_NQR_line_MHz": 18.7}, "S1": {"Vzz_1e21_V_per_m2": 7.83, "asymmetry": 0.35, "isotope": "33S", "quadrupole_coupling_size_MHz": 13.1, "highest_NQR_line_MHz": 6.71}, "S2": {"Vzz_1e21_V_per_m2": 6.88, "asymmetry": 0.84, "isotope": "33S", "quadrupole_coupling_size_MHz": 11.5, "highest_NQR_line_MHz": 6.41}, "S3": {"Vzz_1e21_V_per_m2": 7.65, "asymmetry": 0.13, "isotope": "33S", "quadrupole_coupling_size_MHz": 12.8, "highest_NQR_line_MHz": 6.44}}}, "structure": {"cell": {"a": 9.318, "b": 6.651, "c": 6.427}, "sites": [["Ag", "4b", 0.2557, 0.1907, 0], ["Bi", "2a", 0, 0.2741, 0.4865], ["In", "2a", 0, 0.6592, 1.0076], ["S", "2a", 0, 0.3036, 0.8916], ["S", "2a", 0, 0.6571, 0.3984], ["S", "4b", 0.2211, 0.8192, 0.8943]], "relaxed_in": "r²SCAN+rVV10", "starting_structure": "a calculated one from the Alexandria database"}, "ground_state": {"method": "r²SCAN+rVV10", "program": "dft", "energy_above_hull_meV_per_atom": 76, "magnetic_order": "none"}, "notes_on_the_results": {"notes": ["Among the atoms of Bi, Vzz lies along 2 different directions.", "By Löwdin's projections, Bi's p orbital along the axis of Vzz holds 0.76 electrons, and the two across it 0.72 each on average. These counts move charge from anions to cations, so they compare only between sites with like neighbours, and to about 0.03 electron. In our tests an imbalance of under 0.2 electron followed the gradient poorly.", "Where the asymmetry is near 1, Vzz's sign and axis say little."]}, "run_times": {"this_property": ["r²SCAN+rVV10 single point with electric field gradients (16 atoms, 96 k-points, 800 eV cutoff): 2.0 min on 4 vCPUs (AMD EPYC).", "r²SCAN+rVV10 single point (16 atoms, 96 k-points): 54 s on 4 vCPUs (AMD EPYC).", "Together these used 12 vCPU-minutes."]}}